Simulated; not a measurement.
{"compound": "Fe3(acac)3(hfac)4", "formula": "C35H25F24Fe3O14", "g_per_mol": 1293.1, "ligands_with_charges_guessed_from_their_bond_lengths": {"acac": "CC(=O)C=C(C)[O-], bound 1 by 2 O, 2 by 2 O to 3 metal atoms", "hfac": "FC(F)(F)C(=O)C=C([O-])C(F)(F)F, bound by 2 O"}, "crystal": "The start is a measured structure (at 100 K, Lieberman et al., 2015, doi:10.1039/C4SC04002C; COD 1518762). Some of its sites were disordered, and only one of each was kept. As it's used here, it's in P2_1 and is made of molecules, with 2 C35H25F24Fe3O14 in a primitive cell.", "method": "Plane-wave PAW DFT in VASP 6.6.1, at 520 eV, without spin–orbit coupling. rev-vdW-DF2 relaxed the crystal, with its cell and in its starting symmetry unless a mode at Γ proved clearly unstable, and the free molecule. r²SCAN-D4, r²SCAN+rVV10 and, in all but the dearest crystals, PBE0-D4 are single points on those structures. The compound is taken to stay this crystal and to evaporate whole: melting, other crystal forms, the loss of a ligand and decomposition weren't calculated, so a value doesn't show that it can be sublimed. Each molecule is in a cube that keeps it over 9 Å from its images, with a dipole correction. The crystal's k-mesh is 2×2×1 for its energies, in a primitive cell of 9.8×12.0×20.7 Å, and repeats over at least 10.5 Å for its relaxation. This crystal has no PBE0-D4, as it would probably have taken over 10 hours on the one machine of 32 CPUs that a run has. No larger or smaller molecule was tried in the vapour. Its vibrations weren't calculated, so it has no vapour pressure, and the crystal's stability is untested.", "known_errors": ["In a check against measurements, rev-vdW-DF2 met our marks for enthalpies and temperatures, but missed our mark for changes between like compounds. They're mostly halides, carbonyls, cyclopentadienyls and β-diketonates, with no amide or alkoxide. Some vibrations, single points and gases' shapes were redone after its first scores.", "On 69 measured crystals the enthalpy's mean error was 13% in rev-vdW-DF2, 13% in r²SCAN-D4, 19% in r²SCAN+rVV10 and 11% in PBE0-D4, with biases of +8%, +3%, +17% and +3%. Part of that is the measurements', as two of one compound differ by 13% on average, in the 39 that have several. In rev-vdW-DF2 the change between 92 like pairs was off by 14 kJ/mol (81% of its mean size), with the right sign in 40 of the 53 changes of 10 kJ/mol or more.", "On 29, the kelvins at which a measured pressure is reached were off by 8%, 12%, 8% and 12%, in that order of methods, and the pressures by a mean 1.0, 1.6, 1.0 and 1.7 powers of ten. For the 16 metal-organics, hypothetical packings included, log10 of the calculated pressure over the measured one averaged +1.2, +1.9, +0.1 and +2.4, and 9 M(acac)3's entropies of sublimation were 12 to 20% too high, which r²SCAN+rVV10's high enthalpies offset.", "Hypothetical packings were off by 24% in 25 enthalpies and 15% in 6 temperatures, in rev-vdW-DF2. The worst temperature, ZrBr4's, was off by -44%.", "A second DFT program, our DFT code, repeated 44 early crystals' static energies on the same structures. It differed by a mean 1.5% in r²SCAN+rVV10, but was always lower in rev-vdW-DF2: by 4 to 7% for compounds with carbon, and by up to 18% for halides.", "In small crystals, 680 eV (six tested) or finer grids (five) moved the static energies by 0.6% at most. Another 3 Å on the least vacuum and the mesh's least repeat (eleven) moved them by up to 0.3%, or 2% in SbI3. A larger cell for the vibrations moved six crystals' entropies by up to 1.6%, and their lowest optical modes by up to 7%, but in 39 whose first cell had forces of over 0.04 eV/Å it moved the entropy by up to 6%, and in 17 of those a low mode by 10 to 58%. ", "For a random 30 early molecules of over 35 atoms, a longer search of the gas's shapes, from another seed, gained at most 0.6 kJ/mol (0.3% of the static energy). "], "spin": {"net_unpaired_electrons": "13", "about": "The lowest that a first search found in r²SCAN, for the molecule in its starting shape. It's held in both phases, with the crystal's molecules parallel. The others may differ in a metal's own spin, and so needn't be a ladder of couplings. A second search started with some metals' moments reversed or lowered, and the others are the lowest from both.", "others_in_kJ_per_mol_above_it": {"5 (partly opposed)": 1, "3 (partly opposed)": 5, "11": 87, "1 (partly opposed)": 90, "7 (partly opposed)": 90, "9": 90, "15": 152}}, "sublimation": [{"change": "Fe3(acac)3(hfac)4, crystal → Fe3(acac)3(hfac)4, gas", "static_energy_kJ_per_mol": {"rev-vdW-DF2": 187.1, "r²SCAN-D4": 181.6, "r²SCAN+rVV10": 223.9, "range": "42.3 kJ/mol, 21% of their mean size"}, "enthalpy_at_298_K_kJ_per_mol_guessed_as_2RT_less": {"rev-vdW-DF2": 182.2, "r²SCAN-D4": 176.7, "r²SCAN+rVV10": 219.0, "range": "42.3 kJ/mol, 22% of their mean size"}}], "parts_of_the_first_static_energy_kJ_per_mol": {"parting_the_rigid_molecules_in_rev-vdW-DF2": 200.3, "their_relaxing_in_the_gas_in_rev-vdW-DF2": -13.2, "the_D4_term_of_r²SCAN-D4": 120.4}, "in_rev-vdW-DF2": {"mean_bonds_Å": {"measured": {"Fe–O": 2.07}, "relaxed_crystal": {"Fe–O": 2.056}, "gas": {"Fe–O": 2.056}}, "crystal": {"density_g_per_cm3": 1.81, "short_contacts_between_molecules_Å": {"F···H": 2.39, "F···F": 2.75, "F···C": 3.11, "Fe···F": 3.91}, "space_group": "P2_1", "hall_symbol": "P 2yb", "cell_Å_and_degrees": [9.795, 20.723, 11.995, 90.0, 102.942, 90.0], "fractional_sites": "Fe 0.9634 0.9717 0.3303; Fe 0.2732 0.0617 0.7146; Fe 0.1533 0.0916 0.4422; F 0.7926 0.7942 0.1081; F 0.0087 0.8000 0.0835; F 0.8323 0.8296 0.9455; F 0.5841 0.0664 0.0877; F 0.7577 0.1145 0.0324; F 0.6370 0.0388 0.9254; F 0.1765 0.7679 0.5830; F 0.2699 0.8099 0.4490; F 0.2897 0.8601 0.6131; F 0.6044 0.8430 0.4737; F 0.6926 0.7598 0.3999; F 0.5885 0.8377 0.2882; F 0.1559 0.1778 0.0194; F 0.3124 0.1085 0.1073; F 0.3713 0.2101 0.0939; F 0.6072 0.2183 0.6707; F 0.7294 0.1444 0.7806; F 0.6828 0.2369 0.8543; F 0.3380 0.8360 0.9476; F 0.5011 0.8671 0.8598; F 0.4730 0.9186 0.0130; F 0.8476 0.9569 0.6078; F 0.8758 0.8882 0.7503; F 0.8374 0.9907 0.7795; O 0.9704 0.9025 0.2120; O 0.8524 0.0250 0.2028; O 0.0906 0.9191 0.4509; O 0.8023 0.9183 0.3647; O 0.2558 0.1024 0.8641; O 0.4398 0.1188 0.7199; O 0.3610 0.9832 0.8035; O 0.0896 0.0155 0.6969; O 0.0358 0.1536 0.3363; O 0.3175 0.1420 0.4229; O 0.1563 0.0205 0.3233; O 0.2965 0.0313 0.5497; O 0.9577 0.0496 0.4405; O 0.1321 0.1280 0.5962; C 0.2083 0.2255 0.2982; C 0.3856 0.9815 0.4026; C 0.8825 0.1311 0.5511; C 0.8088 0.9471 0.0508; C 0.9366 0.8310 0.4654; C 0.4472 0.1768 0.8945; C 0.1567 0.9234 0.8176; C 0.0705 0.2023 0.2818; C 0.3249 0.1942 0.3655; C 0.2687 0.9894 0.3126; C 0.3955 0.0000 0.5168; C 0.8569 0.0823 0.4682; C 0.0140 0.1493 0.6156; C 0.8923 0.8983 0.1121; C 0.7941 0.0065 0.1019; C 0.0665 0.8619 0.4807; C 0.8135 0.8617 0.4072; C 0.3328 0.1453 0.9226; C 0.4937 0.1599 0.7966; C 0.3009 0.9358 0.8399; C 0.0621 0.9644 0.7465; C 0.9547 0.2327 0.1941; C 0.4699 0.2196 0.3708; C 0.2669 0.9598 0.1983; C 0.5240 0.9837 0.6051; C 0.7100 0.0666 0.4080; C 0.0243 0.1947 0.7141; C 0.8826 0.8304 0.0608; C 0.6928 0.0565 0.0350; C 0.2007 0.8245 0.5328; C 0.6742 0.8249 0.3915; C 0.2937 0.1609 0.0367; C 0.6289 0.1907 0.7764; C 0.4028 0.8887 0.9155; C 0.9051 0.9494 0.7214; H 0.2268 0.2681 0.2506; H 0.4741 0.9552 0.3838; H 0.7914 0.1546 0.5713; H 0.7490 0.9375 0.9645; H 0.9312 0.7820 0.4969; H 0.5045 0.2130 0.9522; H 0.1185 0.8807 0.8537; H 0.9338 0.2019 0.1170; H 0.9838 0.2808 0.1695; H 0.8578 0.2347 0.2257; H 0.4682 0.2682 0.3339; H 0.5294 0.2201 0.4601; H 0.5243 0.1869 0.3226; H 0.2250 0.9102 0.1966; H 0.3732 0.9568 0.1830; H 0.1988 0.9877 0.1299; H 0.5746 0.0287 0.6429; H 0.5977 0.9554 0.5687; H 0.4959 0.9567 0.6759; H 0.6934 0.0839 0.3189; H 0.6327 0.0892 0.4492; H 0.6946 0.0140 0.4031; H 0.0225 0.1667 0.7921; H 0.9353 0.2284 0.7001; H 0.1234 0.2215 0.7290"}, "gas": {"Fe3(acac)3(hfac)4": {"search": "The learned potential OrbMol-v2 relaxed 24 shaken starts, with any groups turned, and no other isomer tried. DFT relaxed the shape that it has in the crystal's start, and the potential's lowest. The second ended lower, by 0.6 kJ/mol.", "ligand_atoms_at_bonding_distance": "Fe has 6 O (×3)", "dipole_D_in_r²SCAN": 8.61, "structure_Å": "Fe -1.490 1.398 1.466; Fe 1.568 -1.580 -1.567; Fe -0.435 -1.606 0.977; F -1.522 5.379 3.893; F -0.723 3.999 5.406; F -2.806 4.686 5.537; F -5.910 0.474 2.414; F -5.017 -0.496 4.171; F -6.005 1.456 4.375; F 2.481 4.208 -0.823; F 2.487 3.884 1.352; F 2.874 2.207 -0.009; F -3.281 5.457 -0.007; F -3.475 4.194 -1.794; F -1.908 5.732 -1.701; F 2.756 -5.338 -5.263; F 0.822 -4.301 -5.400; F 2.684 -3.217 -5.825; F 2.284 -5.791 0.487; F 4.205 -4.735 0.643; F 3.959 -6.356 -0.818; F 4.340 2.709 -3.252; F 5.233 1.254 -1.872; F 5.018 0.757 -4.001; F -1.629 1.671 -2.627; F -0.327 2.899 -3.900; F -1.041 0.946 -4.614; O -1.348 2.770 2.950; O -3.203 0.790 2.331; O 0.325 1.937 0.771; O -2.263 2.823 0.271; O 1.713 -2.579 -3.314; O 2.480 -3.158 -0.721; O 3.081 -0.364 -2.084; O 0.322 -0.172 -2.291; O -2.110 -2.460 1.600; O 0.533 -2.981 2.018; O -0.331 -0.153 2.432; O 1.459 -0.886 0.465; O -1.724 -0.211 0.096; O -0.369 -2.403 -0.901; C -1.260 -4.001 3.195; C 2.035 -0.194 2.657; C -2.539 -1.683 -1.569; C -3.477 2.492 4.003; C -0.258 3.928 -0.428; C 2.744 -4.618 -2.602; C 1.892 1.440 -3.113; C -2.300 -3.340 2.521; C 0.101 -3.806 2.908; C 0.751 0.078 3.128; C 2.363 -0.633 1.361; C -2.663 -0.563 -0.730; C -1.415 -2.503 -1.678; C -2.234 3.106 3.798; C -3.862 1.377 3.253; C 0.622 3.016 0.163; C -1.644 3.759 -0.331; C 2.201 -3.732 -3.544; C 2.825 -4.264 -1.253; C 3.037 0.762 -2.675; C 0.619 0.902 -2.912; C -3.737 -3.640 2.843; C 1.160 -4.579 3.643; C 0.553 0.690 4.481; C 3.798 -0.840 0.997; C -3.910 0.258 -0.765; C -1.343 -3.546 -2.751; C -1.831 4.306 4.667; C -5.214 0.712 3.558; C 2.127 3.333 0.156; C -2.576 4.799 -0.970; C 2.128 -4.155 -5.019; C 3.335 -5.297 -0.238; C 4.416 1.385 -2.949; C -0.597 1.622 -3.515; H -1.524 -4.728 3.962; H 2.865 0.007 3.333; H -3.369 -1.887 -2.244; H -4.150 2.886 4.759; H 0.140 4.790 -0.956; H 3.107 -5.589 -2.926; H 1.998 2.393 -3.625; H -4.236 -2.712 3.163; H -3.842 -4.402 3.624; H -4.249 -3.980 1.928; H 0.738 -5.237 4.412; H 1.736 -5.178 2.921; H 1.866 -3.872 4.107; H 0.434 1.781 4.368; H 1.413 0.505 5.137; H -0.367 0.302 4.941; H 3.971 -1.923 0.882; H 4.471 -0.441 1.765; H 4.021 -0.380 0.024; H -4.438 0.132 0.196; H -4.570 -0.042 -1.587; H -3.665 1.327 -0.849; H -0.758 -3.151 -3.597; H -2.341 -3.817 -3.120; H -0.823 -4.440 -2.377"}}}, "run_times": ["r²SCAN single point on a molecule, to choose its spin, in VASP, 18 runs (101 atoms): 620 to 5,800 s each on 32 vCPUs (AMD EPYC, Intel Xeon).", "rev-vdW-DF2 relaxation of a crystal and its cell in VASP (202 atoms): 8,800 s on 32 vCPUs (Intel Xeon).", "single points on a crystal, up to r²SCAN+rVV10, in VASP (202 atoms): 7,916 s on 32 vCPUs (AMD EPYC).", "rev-vdW-DF2 single point on a molecule in its crystal's shape, in VASP (101 atoms): 5,035 s on 32 vCPUs (AMD EPYC).", "a search of a molecule's shapes, with the learned potential OrbMol-v2 (101 atoms): 293 s on 8 vCPUs (AMD EPYC).", "rev-vdW-DF2 relaxation of a molecule in VASP, 2 runs (101 atoms): 12,674 to 38,568 s each on 32 vCPUs (AMD EPYC, Intel Xeon).", "single points on a molecule, up to r²SCAN+rVV10, in VASP (101 atoms): 9,420 s on 32 vCPUs (AMD EPYC).", "single points on a molecule, up to PBE0, in VASP (101 atoms): 25,898 s on 32 vCPUs (Intel Xeon)."]}